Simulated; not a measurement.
{"formula": "Ti2FeIr9", "space_group": "P4/mmm", "property": "electric field gradients and quadrupole couplings", "method": {"name": "r²SCAN", "program": "our DFT code", "known_error": "In our tests on 74 crystals, none a known magnet or with a U, 83 quadrupole couplings lay typically 10% from the measured ones, but small ones can be far off, and in four salts with nearly degenerate d orbitals Fe's Mössbauer splittings were mostly 1.6 to 3 times too large."}, "notes": ["The gradients are for atoms at rest. Vzz is the tensor's principal value of largest size. A coupling is the size of eQVzz/h, for the isotope's tabulated quadrupole moment Q (Stone, IAEA, INDC(NDS)-0833, 2021). A site's number counts its element's sites in the structure's order. The gradients are calculated with harder PAW data than usual, which can change the gradients at elements other than Ir by about a tenth.", "Spin–orbit coupling is left out, which can move the gradients at and beside Ir. In our tests it moved some heavy elements' by next to nothing, and Bi's in Bi₂Se₃ by over half.", "The gradients are those of the magnetic state, whose order, uneven filling of the orbitals or slight distortion can give a site a gradient or an asymmetry that the structure's symmetry forbids. Where it makes a site's atoms differ, the largest is given. An NQR line leaves out the hyperfine field of that order, which would split it.", "The remaining notes are on the crystal's structure and ground state.", "r²SCAN puts the magnetic metals Cr, Fe and Co too low in energy beside many of their compounds, so one that has been made can seem unstable, most of all where that element is among its competing phases.", "r²SCAN can give a metal moments that are too large, or that the real one lacks, and can choose the wrong order."], "caution": "Some of these results are doubtful; see the notes after them.", "structure": {"cell": {"a": 3.837, "c": 11.509}, "sites": [["Ti", "2g", 0, 0, 0.3321], ["Fe", "1a", 0, 0, 0], ["Ir", "1c", 0.5, 0.5, 0], ["Ir", "2e", 0, 0.5, 0.5], ["Ir", "2h", 0.5, 0.5, 0.3327], ["Ir", "4i", 0, 0.5, 0.1645]], "relaxed_in": "r²SCAN", "starting_structure": "a calculated one from the Alexandria database"}, "values": {"sites": {"Ti": {"Vzz_1e21_V_per_m2": -0.25, "asymmetry": 0.0, "isotope": "49Ti", "quadrupole_coupling_size_MHz": 1.47, "highest_NQR_line_MHz": 0.314}, "Fe": {"Vzz_1e21_V_per_m2": 0.13, "asymmetry": 0.0}}}, "ground_state": {"method": "r²SCAN", "program": "our DFT code", "energy_above_hull_meV_per_atom": 11, "magnetic_order": "ferromagnetic"}, "notes_on_the_results": {"notes": ["At Ir1, a coarser mesh of k-points changes the gradient by 18%.", "At Ir2, a coarser mesh of k-points changes the gradient by 6%.", "By Löwdin's projections, Ir2's d orbitals hold 7.91 electrons, and dxy + dx²−y² − (dxz + dyz)/2 − dz² is +0.09, with z along the axis of Vzz; Ir3's d orbitals hold 7.91 electrons, and dxy + dx²−y² − (dxz + dyz)/2 − dz² is +0.08, with z along the axis of Vzz; Ir4's d orbitals hold 7.94 electrons, and dxy + dx²−y² − (dxz + dyz)/2 − dz² is +0.08, with z along the axis of Vzz. These counts move charge from anions to cations, so they compare only between sites with like neighbours, and to about 0.03 electron. A positive imbalance makes Vzz more positive, but uneven p orbitals, which aren't counted, often outweigh it.", "The gradient at Ir1, Ir2, Ir3 and Ir4 is less sure than the known error says. In our repeats of gradients over 0.3 × 10²¹ V/m² that passed our other checks, our DFT code's and VASP's sizes differed by over a quarter at 17 of 48 sites of Ni and 12 of 44 of Ir, against 4% of all others.", "At Ti and Fe, a coarser mesh of k-points may change the gradient by up to a quarter, or by 0.04 × 10²¹ V/m² where it is small."]}, "run_times": {"this_property": ["Our DFT code, r²SCAN single point with electric field gradients, 2 runs (12 atoms, spin-polarised, 800 eV cutoff): 79 s (486 k-points) and 2.6 min (1,152 k-points) on 16 vCPUs (AMD EPYC).", "Our DFT code, r²SCAN single point (12 atoms, 648 k-points, spin-polarised): 36 s on 16 vCPUs (AMD EPYC).", "Together these used 73 vCPU-minutes."]}}